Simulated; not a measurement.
{"formula": "YMo6Se8", "space_group": "R-3", "property": "plasma frequency and Fermi velocity", "method": {"name": "r²SCAN", "program": "The DFT code and BoltzTraP2 26.3.1", "known_error": "In our tests on 28 metals, its plasma frequencies missed the measured ones by 13% in the median and were mostly too high, most of all in the magnets Fe and FeSn, at 1.7 and 2.6 times the measured."}, "notes": ["BoltzTraP2 interpolated the bands from 342 irreducible k-points. The sums over the Fermi surface are at 300 K, without spin–orbit coupling. The plasma frequency is Drude's, unscreened. All electrons are taken to have one mean free path λ, which isn't calculated. Correlations that make electrons heavier are left out."], "values": {"plasma_frequency_eV": 1.24, "rms_fermi_velocity_1e5_m_per_s": 1.52, "resistivity_times_mean_free_path_1e-16_ohm_m2": 51.9, "lowest_plasma_frequency_eV": 0.85, "highest_plasma_frequency_eV": 1.78, "resistivity_times_mean_free_path_along_best_axis_1e-16_ohm_m2": 25.6, "resistivity_times_mean_free_path_along_worst_axis_1e-16_ohm_m2": 107}, "structure": {"cell": {"a": 9.517, "c": 11.817}, "sites": [["Y", "3a", 0, 0, 0], ["Mo", "18f", 0.0172, 0.1692, 0.4063], ["Se", "6c", 0, 0, 0.2369], ["Se", "18f", 0.005, 0.6267, 0.7486]], "relaxed_in": "r²SCAN", "starting_structure": "a calculated one from the Materials Project"}, "ground_state": {"method": "r²SCAN", "program": "dft", "energy_above_hull_meV_per_atom": 13, "magnetic_order": "none"}, "notes_on_the_results": {"notes": ["The plasma frequency is 0.85 eV in the ab plane and 1.78 along c, with a root mean square of 1.24. On their own k-mesh, these sums have 0.52 states per eV and atom at the Fermi level.", "The resistivity times λ is 107 × 10⁻¹⁶ Ω m² in the ab plane and 25.6 along c, with a harmonic mean of 51.9.", "The remaining notes are on the crystal's structure and ground state.", "The ground state's Fermi level lies about 0.2 eV below a gap of about 0.9 eV, with 1 hole between them for every 15 atoms."]}, "run_times": {"this_property": ["r²SCAN single point with band energies, 5 runs (15 atoms, 128 k-points): from 8 s (bands at 46 k-points) to 31 s (bands at 320 k-points) on 16 vCPUs (AMD EPYC), summing to 1.9 min.", "BoltzTraP2, band interpolation and Boltzmann transport, 3 runs (15 atoms): from 3 s (2 bands, 46 irreducible k-points) to 3 s (3 bands, 342 irreducible k-points) on 4 vCPUs (AMD EPYC), summing to 9 s.", "Together these used 30 vCPU-minutes."]}}